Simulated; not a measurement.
{"material": "amorphous SiO₂/largely crystalline HfO₂ with an oxide layer of 50% Hg and 50% Yb", "family": "dipole layers between amorphous silica and largely crystalline hafnia", "design": {"dopant": "Yb", "codopant": "Hg", "share": 50}, "added_cations_1e14_per_cm2": {"Hg": 3.63, "Yb": 3.63}, "method": "Learned potentials made this structure. NEP89 quenched the two films, and PET-MAD relaxed them, and then, with every mass set to 25 u, melted the middle of the stack at 5000 K, held it at 3200 K for 4.5 ps, cooled it to 1400 K in 9 ps and then to 100 K, and relaxed it. r²SCAN in VASP at 420 eV (PAW, Γ point, dipole correction) then relaxed it for up to 12 steps, towards 0.12 eV/Å. Atoms tagged 0 stayed where the potentials put them, and those tagged 2 moved as one body. A threshold shift is the vacuum step of a blank, which is the same stack with a layer of HfO₂, less this stack's. The learned potential is poor for open 4f shells, so it melted Lu in place of Yb, and only the DFT relaxation tells the two apart. There Yb is trivalent, with its 4f electrons held in the core, so their levels are left out of the gap. Our DFT code has no PAW file of Eu, Gd or Yb with 4f in the core, so VASP calculated these cells. The undoped ones are our DFT code's.", "check_against_measurements": "This method missed its check: for six elements, differences between mean shifts were 0.32 V off, where 0.25 was allowed and predicting no change gives 0.44. That supports a large change's direction, and not its size. The other quantities are unchecked. No measured shift was compared for Hg. No measured shift was compared for Yb.", "limits": "There is no silicon channel, gate metal or fixed charge, and the layer was put at the interface by hand. The potentials have no explicit long-range electrostatics. PET-MAD's energies favour large dipoles more than r²SCAN's do, so it probably exaggerates differences between layers. The slab's free faces can set its gap. The melt's height is fixed by an assumed volume for each oxide, which the added thickness mostly repeats.", "note": "This is one small glass. Its step scatters from glass to glass by 0.6 to 1.2 V, depending on the layer, so only the mean of many is a prediction. A state's shares are of its weight inside VASP's PAW spheres, and another division would give other shares.", "zero_of_the_shifts": "The blank only adds HfO₂ to HfO₂, which should shift nothing, yet its vacuum step lies 0.26 ± 0.05 V from that of the stack with no layer, for an unknown cause. So the zero of these shifts is unsure by about that much, and those from the blank were mostly more negative than the measured ones.", "r2SCAN": {"vacuum_step_hafnia_less_silica_eV": -2.315, "slab_gap_eV": 0.664, "highest_filled_state_shares": {"O": 0.9, "Si": 0.0, "Hf": 0.0, "Hg": 0.1, "Yb": 0.0}, "lowest_empty_state_shares": {"O": 0.48, "Si": 0.0, "Hf": 0.05, "Hg": 0.47, "Yb": 0.01}, "threshold_shift_V": 0.901, "largest_force_left_eV_per_angstrom": 1.447, "dopants": {"Hg": {"effective_coordination_number": 2.54, "oxygen_bond_angstrom": 2.086, "share_of_its_oxygens_on_Si": 0.4, "share_of_its_oxygens_on_Hf": 0.5}, "Yb": {"effective_coordination_number": 4.63, "oxygen_bond_angstrom": 2.173, "share_of_its_oxygens_on_Si": 0.56, "share_of_its_oxygens_on_Hf": 0.38}}, "Si_O_Si_bridges": 41, "oxygens_on_one_Si": 14, "O_O_bonds": 0}, "structure_from_the_learned_potentials": {"cell_angstrom": [10.5, 10.5, 29.0], "elements": "O O O O O Si Si O Si Si Si O Si Si O O O Si O Si Si O O Si Si Si O O O O O Si O O O O O O O O Si O O O Si O O O O O O O O Si O O O Si Si O Si Si Si O Si O Si O O O O O Hf O O O Hf O Hf O O O O O O O Hf O O O Hf Hf O O O O Hf O O O O O O Hf Hf O Hf O Hf O O Hf O O Hf Hf O O Hf O Hf O Hf O Hf O Hf O O Hf O Hf O O Hf O O O O O O O Hf Hf O Hg O Hg O Hg Yb O O Yb O O Yb Hg O O O Yb", "tags": "101011000000111100101101001100010011001110100001010111001011010010110110211222221212112212212221212111111112222111222112211211122212121221211211111111111111111111", "positions_angstrom": [[9.159, 7.551, 10.806], [6.463, 9.793, 5.223], [5.098, 1.83, 12.401], [7.145, 3.904, 5.604], [7.599, 3.03, 13.557], [9.288, 0.854, 8.991], [5.062, 9.721, 6.061], [4.737, 3.018, 6.147], [2.286, 0.317, 6.14], [1.471, 7.931, 7.409], [6.609, 5.971, 8.496], [3.157, 4.156, 7.877], [2.475, 7.413, 10.113], [8.442, 6.086, 10.804], [1.392, 8.04, 9.045], [3.894, 8.151, 9.926], [5.326, 6.929, 8.121], [5.747, 4.28, 6.338], [2.145, 7.497, 11.68], [3.699, 2.698, 7.336], [9.511, 9.135, 11.188], [2.405, 1.853, 12.379], [3.79, 0.089, 5.504], [7.049, 5.916, 15.127], [8.681, 3.822, 6.172], [6.807, 9.943, 8.49], [9.751, 10.057, 9.854], [2.132, 8.654, 14.114], [4.597, 8.189, 5.951], [6.177, 4.528, 7.889], [0.676, 4.201, 8.516], [2.079, 3.434, 12.036], [8.748, 3.639, 7.791], [8.982, 10.395, 5.284], [2.553, 5.853, 9.724], [6.993, 6.183, 10.037], [1.889, 9.407, 6.852], [8.011, 6.479, 7.775], [9.701, 2.257, 9.712], [7.654, 0.791, 8.877], [2.154, 4.422, 9.139], [4.516, 2.015, 8.555], [2.295, 4.304, 15.142], [9.978, 0.842, 7.5], [9.97, 1.032, 5.884], [5.452, 10.163, 7.6], [8.366, 7.775, 5.461], [2.224, 3.408, 10.392], [2.732, 6.909, 7.157], [0.326, 9.2, 12.14], [0.962, 0.732, 5.276], [0.929, 9.216, 16.369], [0.727, 3.928, 12.707], [1.216, 8.051, 12.898], [9.45, 2.54, 5.524], [2.49, 1.681, 7.014], [3.932, 10.428, 11.119], [7.912, 9.303, 5.802], [4.869, 9.1, 10.817], [6.222, 9.336, 9.878], [9.066, 6.73, 6.516], [7.146, 4.31, 12.716], [4.341, 6.862, 6.812], [4.889, 5.607, 5.907], [3.754, 0.944, 12.385], [9.337, 5.275, 5.834], [9.732, 3.754, 9.069], [5.263, 8.493, 12.251], [0.046, 7.358, 6.846], [6.335, 4.055, 11.387], [9.297, 4.936, 10.06], [7.828, 9.237, 7.435], [9.598, 9.33, 22.237], [3.739, 6.716, 14.911], [8.294, 9.789, 12.022], [0.211, 0.58, 21.958], [6.93, 7.58, 23.328], [5.778, 2.33, 23.767], [4.339, 2.328, 22.248], [2.97, 9.321, 23.71], [1.479, 7.688, 18.275], [0.526, 5.83, 23.773], [1.538, 4.054, 17.888], [5.779, 5.833, 23.767], [6.554, 4.113, 19.026], [9.428, 2.427, 20.02], [6.93, 4.08, 23.333], [2.969, 5.825, 23.721], [3.427, 1.193, 17.572], [0.212, 4.078, 21.961], [9.595, 2.33, 22.24], [2.982, 7.466, 19.596], [2.933, 0.578, 21.762], [5.458, 4.078, 21.952], [2.97, 2.32, 23.726], [4.186, 5.796, 20.101], [9.597, 5.83, 22.236], [4.15, 2.358, 20.166], [0.526, 2.327, 23.777], [6.215, 10.28, 14.9], [3.962, 9.279, 20.028], [6.172, 5.155, 13.851], [1.652, 2.246, 19.597], [2.914, 3.065, 16.596], [4.018, 4.829, 14.281], [9.425, 7.466, 18.0], [10.498, 9.366, 18.197], [5.46, 7.576, 21.942], [4.341, 5.826, 22.247], [2.936, 7.566, 21.762], [8.217, 2.334, 23.705], [8.286, 7.568, 19.634], [0.88, 6.185, 16.24], [4.037, 4.061, 18.021], [1.678, 7.575, 23.347], [1.677, 4.075, 23.353], [8.186, 4.08, 21.748], [9.334, 9.204, 20.02], [0.34, 5.85, 18.104], [8.186, 0.584, 21.748], [6.927, 0.581, 23.331], [6.532, 7.148, 18.948], [3.044, 0.63, 19.524], [8.217, 9.331, 23.698], [2.776, 4.026, 19.636], [6.151, 5.487, 16.405], [0.159, 2.317, 18.202], [2.934, 4.068, 21.769], [0.527, 9.328, 23.775], [4.343, 9.326, 22.239], [9.286, 5.825, 20.07], [1.679, 0.576, 23.349], [1.443, 10.057, 19.307], [0.214, 7.581, 21.953], [8.393, 4.036, 19.65], [5.778, 9.33, 23.761], [8.218, 5.834, 23.7], [3.811, 6.972, 17.777], [8.188, 7.578, 21.746], [1.247, 1.904, 16.387], [4.576, 3.034, 15.278], [5.456, 0.58, 21.946], [2.373, 7.641, 16.252], [5.375, 5.696, 18.2], [3.665, 9.244, 16.191], [7.695, 8.594, 13.494], [3.336, 4.381, 12.539], [5.949, 2.01, 18.631], [8.23, 5.511, 12.317], [5.379, 2.892, 10.095], [0.074, 5.117, 14.365], [1.62, 5.742, 19.771], [0.276, 6.909, 13.471], [2.186, 0.103, 15.459], [6.7, 7.51, 14.893], [9.528, 4.11, 17.984], [6.028, 1.796, 14.202], [5.741, 0.072, 16.96], [3.716, 0.231, 13.857], [9.74, 0.638, 17.776], [8.563, 5.464, 15.095], [4.67, 8.705, 14.285]]}, "structure_after_r2SCAN": {"cell_angstrom": [10.5, 10.5, 29.0], "elements": "O O O O O Si Si O Si Si Si O Si Si O O O Si O Si Si O O Si Si Si O O O O O Si O O O O O O O O Si O O O Si O O O O O O O O Si O O O Si Si O Si Si Si O Si O Si O O O O O Hf O O O Hf O Hf O O O O O O O Hf O O O Hf Hf O O O O Hf O O O O O O Hf Hf O Hf O Hf O O Hf O O Hf Hf O O Hf O Hf O Hf O Hf O Hf O O Hf O Hf O O Hf O O O O O O O Hf Hf O Hg O Hg O Hg Yb O O Yb O O Yb Hg O O O Yb", "tags": "101011000000111100101101001100010011001110100001010111001011010010110110211222221212112212212221212111111112222111222112211211122212121221211211111111111111111111", "positions_angstrom": [[9.164, 7.556, 10.765], [6.463, 9.793, 5.223], [5.246, 1.746, 12.474], [7.145, 3.904, 5.604], [7.803, 2.992, 13.454], [9.292, 0.854, 8.986], [5.062, 9.721, 6.061], [4.737, 3.018, 6.147], [2.286, 0.317, 6.14], [1.471, 7.931, 7.409], [6.609, 5.971, 8.496], [3.157, 4.156, 7.877], [2.485, 7.354, 10.069], [8.449, 6.098, 10.777], [1.404, 8.025, 9.044], [3.9, 8.108, 9.952], [5.326, 6.929, 8.121], [5.747, 4.28, 6.338], [2.104, 7.316, 11.622], [3.699, 2.698, 7.336], [9.542, 9.12, 11.172], [2.552, 1.788, 12.442], [3.79, 0.089, 5.504], [7.177, 5.825, 15.178], [8.681, 3.822, 6.172], [6.807, 9.943, 8.49], [9.772, 10.073, 9.872], [2.257, 8.505, 13.97], [4.597, 8.189, 5.951], [6.177, 4.528, 7.889], [0.676, 4.201, 8.516], [2.153, 3.354, 12.074], [8.748, 3.639, 7.791], [8.982, 10.395, 5.284], [2.588, 5.807, 9.679], [6.983, 6.153, 10.046], [1.889, 9.407, 6.852], [8.011, 6.479, 7.775], [9.698, 2.256, 9.721], [7.655, 0.785, 8.894], [2.158, 4.375, 9.141], [4.516, 2.015, 8.555], [2.502, 4.071, 15.235], [9.978, 0.842, 7.5], [9.97, 1.032, 5.884], [5.452, 10.163, 7.6], [8.366, 7.775, 5.461], [2.214, 3.389, 10.435], [2.732, 6.909, 7.157], [0.356, 9.104, 12.142], [0.962, 0.732, 5.276], [1.026, 8.872, 16.38], [0.814, 3.815, 12.803], [1.239, 7.912, 12.84], [9.45, 2.54, 5.524], [2.49, 1.681, 7.014], [4.036, 10.379, 11.14], [7.912, 9.303, 5.802], [4.925, 9.029, 10.8], [6.264, 9.275, 9.868], [9.066, 6.73, 6.516], [7.241, 4.288, 12.691], [4.341, 6.862, 6.812], [4.889, 5.607, 5.907], [3.9, 0.866, 12.424], [9.337, 5.275, 5.834], [9.733, 3.745, 9.06], [5.325, 8.408, 12.242], [0.046, 7.358, 6.846], [6.266, 4.035, 11.499], [9.293, 4.929, 10.057], [7.828, 9.237, 7.435], [9.857, 9.062, 22.34], [3.85, 6.525, 14.988], [8.355, 9.764, 12.071], [0.47, 0.312, 22.06], [7.188, 7.312, 23.431], [6.037, 2.062, 23.87], [4.597, 2.06, 22.35], [3.229, 9.054, 23.813], [1.698, 7.514, 18.446], [0.785, 5.563, 23.876], [1.813, 3.746, 17.992], [6.037, 5.566, 23.87], [6.93, 3.904, 18.978], [9.745, 2.151, 20.133], [7.189, 3.813, 23.436], [3.228, 5.557, 23.824], [4.199, 1.009, 17.948], [0.47, 3.811, 22.064], [9.854, 2.063, 22.343], [3.21, 7.178, 19.724], [3.192, 0.311, 21.865], [5.717, 3.81, 22.054], [3.228, 2.053, 23.829], [4.462, 5.541, 20.196], [9.856, 5.563, 22.339], [4.438, 2.136, 20.312], [0.785, 2.06, 23.88], [6.522, 10.181, 14.916], [4.114, 9.019, 20.155], [6.301, 5.027, 13.939], [1.99, 2.042, 19.776], [3.159, 2.899, 16.638], [4.182, 4.658, 14.308], [9.669, 7.169, 18.104], [10.684, 9.131, 18.199], [5.718, 7.309, 22.045], [4.6, 5.558, 22.35], [3.195, 7.298, 21.864], [8.476, 2.066, 23.808], [8.573, 7.306, 19.747], [1.132, 5.948, 16.372], [4.3, 3.884, 18.1], [1.937, 7.308, 23.449], [1.935, 3.807, 23.456], [8.445, 3.812, 21.851], [9.652, 8.93, 20.094], [0.595, 5.591, 18.218], [8.445, 0.316, 21.851], [7.186, 0.313, 23.434], [6.798, 6.898, 19.107], [3.316, 0.389, 19.752], [8.476, 9.063, 23.801], [3.06, 3.784, 19.747], [6.329, 5.405, 16.496], [0.494, 1.981, 18.392], [3.192, 3.8, 21.872], [0.786, 9.06, 23.877], [4.602, 9.059, 22.342], [9.564, 5.556, 20.18], [1.937, 0.308, 23.452], [1.677, 10.122, 19.038], [0.473, 7.313, 22.055], [8.718, 3.768, 19.76], [6.037, 9.062, 23.863], [8.477, 5.566, 23.803], [4.052, 6.799, 17.889], [8.447, 7.31, 21.848], [1.805, 1.464, 16.61], [4.839, 2.916, 15.375], [5.715, 0.312, 22.048], [2.577, 7.403, 16.41], [5.614, 5.546, 18.289], [3.681, 9.108, 16.109], [7.791, 8.482, 13.497], [3.397, 4.3, 12.611], [6.031, 2.098, 18.537], [8.248, 5.545, 12.306], [5.413, 2.91, 10.089], [0.21, 5.031, 14.459], [1.893, 5.483, 19.848], [0.292, 6.817, 13.504], [2.096, -0.228, 15.167], [6.783, 7.403, 14.911], [9.863, 3.802, 18.126], [6.28, 1.773, 14.193], [5.432, -0.011, 16.652], [3.873, 0.08, 13.872], [9.93, 0.432, 17.772], [8.694, 5.379, 15.15], [4.694, 8.472, 14.204]]}, "run_times": ["melt and quench of 2 cells with the learned potential PET-MAD, 64 runs (162 atoms): 2,066 to 5,110 s each on 4 vCPUs (AMD EPYC, Intel Xeon).", "r²SCAN relaxation in VASP, 114 runs (162 atoms): 1,235 to 19,064 s each on 16 vCPUs (AMD EPYC, Intel Xeon).", "HSE06 single point in VASP, 3 runs (162 atoms): 1,603 to 1,974 s each on 16 vCPUs (AMD EPYC)."]}